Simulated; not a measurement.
{"material": "amorphous SiO₂/largely crystalline HfO₂ with an oxide layer of 50% Mg and 50% Y", "family": "dipole layers between amorphous silica and largely crystalline hafnia", "design": {"dopant": "Mg", "codopant": "Y", "share": 50}, "added_cations_1e14_per_cm2": {"Mg": 3.63, "Y": 3.63}, "method": "Learned potentials made this structure. NEP89 quenched the two films, and PET-MAD relaxed them, and then, with every mass set to 25 u, melted the middle of the stack at 5000 K, held it at 3200 K for 4.5 ps, cooled it to 1400 K in 9 ps and then to 100 K, and relaxed it. r²SCAN at 500 eV (PAW, Γ point, dipole correction) then relaxed it for up to 12 steps, towards 0.12 eV/Å. Atoms tagged 0 stayed where the potentials put them, and those tagged 2 moved as one body. The undoped stacks' and crystalline oxides' values were calculated beforehand in the DFT code, with the same PAW files. A threshold shift is the vacuum step of a blank, which is the same stack with a layer of HfO₂, less this stack's.", "check_against_measurements": "This method missed its check: for six elements, differences between mean shifts were 0.32 V off, where 0.25 was allowed and predicting no change gives 0.44. That supports a large change's direction, and not its size. The other quantities are unchecked. Measured with Y alone, in other stacks: −0.14 V for 0.1 nm of its oxide, and −0.22 V for 0.7 nm (Zheng et al., IEEE Transactions on Electron Devices, 2022).", "limits": "There is no silicon channel, gate metal or fixed charge, and the layer was put at the interface by hand. The potentials have no explicit long-range electrostatics. PET-MAD's energies favour large dipoles more than r²SCAN's do, so it probably exaggerates differences between layers. The slab's free faces can set its gap. The melt's height is fixed by an assumed volume for each oxide, which the added thickness mostly repeats.", "note": "This is one small glass. Its step scatters from glass to glass by 0.6 to 1.2 V, depending on the layer, so only the mean of many is a prediction. A state's shares are as the DFT code divides it among the atoms, and another division would give other shares.", "zero_of_the_shifts": "The blank only adds HfO₂ to HfO₂, which should shift nothing, yet its vacuum step lies 0.26 ± 0.05 V from that of the stack with no layer, for an unknown cause. So the zero of these shifts is unsure by about that much, and those from the blank were mostly more negative than the measured ones.", "threshold_shift_of_all_cells_V": {"mean": -0.422, "standard_error": 0.072, "cells": 128, "mean_from_the_stack_with_no_layer": -0.158}, "r2SCAN": {"vacuum_step_hafnia_less_silica_eV": -0.184, "slab_gap_eV": 4.141, "highest_filled_state_shares": {"O": 0.96, "Si": 0.0, "Hf": 0.04, "Y": 0.0, "Mg": 0.0}, "lowest_empty_state_shares": {"O": 0.58, "Si": 0.07, "Hf": 0.28, "Y": 0.04, "Mg": 0.04}, "threshold_shift_V": -1.74, "largest_force_left_eV_per_angstrom": 0.115, "dopants": {"Mg": {"effective_coordination_number": 4.36, "oxygen_bond_angstrom": 2.01, "share_of_its_oxygens_on_Si": 0.5, "share_of_its_oxygens_on_Hf": 0.57}, "Y": {"effective_coordination_number": 5.41, "oxygen_bond_angstrom": 2.277, "share_of_its_oxygens_on_Si": 0.35, "share_of_its_oxygens_on_Hf": 0.76}}, "Si_O_Si_bridges": 44, "oxygens_on_one_Si": 8, "O_O_bonds": 0}, "structure_from_the_learned_potentials": {"cell_angstrom": [10.5, 10.5, 29.0], "elements": "O O O O O Si O Si O O O O Si O Si O Si O Si O O O O Si O Si Si Si O Si O O O Si O Si Si O Si Si O O Si O O Si O Si O O O O O O O Si Si O O O O Si O O O O O O Si O O Si O O O O Hf O Hf Hf Hf Hf O O O O O O O Hf O O O O O O Hf O Hf Hf O O O O O O Hf O O O O Hf O Hf O O O Hf O Hf O O O O Hf O O O O O Hf Hf Hf O O Hf Hf O O Hf O Hf Hf Hf Y O O Mg O O O Y Mg Y O Mg O Mg Y O O O", "tags": "111010001010100110011111111010010001111111010010001100111010000001000010112111222221212221211121221211112122112121212222221122122212111112112112111111111111111111", "positions_angstrom": [[4.084, 2.012, 10.262], [2.389, 7.805, 10.116], [7.302, 7.67, 12.355], [7.817, 4.798, 8.156], [0.384, 4.143, 12.133], [1.522, 1.25, 6.405], [5.402, 3.393, 7.899], [4.64, 0.647, 6.536], [5.932, 9.771, 13.405], [2.52, 8.545, 5.585], [4.035, 4.75, 9.926], [1.077, 5.396, 6.886], [4.424, 0.553, 9.604], [9.558, 6.74, 8.117], [8.636, 4.002, 6.999], [9.586, 1.031, 9.706], [2.801, 7.796, 11.689], [3.071, 0.876, 6.291], [10.462, 2.067, 8.758], [3.81, 8.918, 12.167], [1.514, 8.152, 12.626], [7.702, 6.934, 9.806], [4.108, 0.94, 12.683], [9.628, 5.128, 11.803], [8.505, 4.61, 12.825], [10.358, 8.134, 12.418], [4.933, 10.072, 12.23], [1.106, 8.886, 6.302], [5.198, 7.321, 10.414], [4.436, 5.568, 5.904], [0.708, 10.421, 5.842], [0.836, 2.966, 9.812], [4.964, 9.688, 5.902], [10.241, 6.297, 6.697], [1.336, 2.779, 5.799], [7.992, 1.217, 13.708], [4.577, 5.874, 10.939], [8.385, 0.734, 12.181], [3.925, 2.336, 11.856], [9.669, 0.465, 11.263], [3.386, 6.29, 11.963], [9.258, 4.878, 10.238], [2.011, 4.146, 6.432], [10.062, 9.392, 11.39], [1.316, 8.785, 7.929], [4.153, 4.334, 8.383], [0.313, 1.462, 11.943], [5.995, 3.208, 6.374], [0.04, 7.7, 5.919], [4.352, 5.691, 7.524], [10.044, 6.683, 11.801], [7.966, 10.451, 14.741], [7.597, 3.036, 6.269], [9.241, 5.176, 6.03], [3.037, 10.213, 9.494], [0.981, 2.86, 11.379], [6.708, 7.021, 11.062], [9.753, 3.099, 7.74], [6.105, 5.463, 11.44], [5.626, 4.54, 5.51], [3.855, 8.33, 7.824], [4.02, 8.399, 6.194], [4.667, 7.1, 5.458], [5.421, 1.825, 5.77], [1.115, 1.322, 7.95], [5.428, 10.348, 10.685], [2.792, 3.655, 7.785], [5.012, 0.698, 8.12], [2.661, 8.774, 8.846], [3.067, 4.83, 5.39], [4.763, 3.474, 12.541], [8.626, 5.834, 9.085], [5.836, 0.682, 19.904], [4.153, 4.094, 15.592], [2.264, 2.101, 23.609], [3.191, 9.401, 15.4], [4.275, 9.812, 19.455], [2.211, 0.216, 19.797], [7.514, 8.498, 23.182], [2.262, 5.912, 22.087], [0.514, 8.499, 23.185], [0.514, 3.248, 23.184], [7.514, 7.025, 21.794], [6.994, 6.213, 17.557], [0.513, 9.75, 21.6], [0.468, 0.171, 14.947], [0.514, 1.777, 21.794], [5.765, 7.353, 23.608], [0.514, 4.5, 21.602], [5.812, 4.893, 16.549], [9.262, 9.792, 23.555], [5.54, 8.096, 15.699], [9.093, 5.976, 19.957], [7.697, 0.594, 17.645], [9.263, 2.101, 23.608], [5.38, 1.342, 15.733], [4.014, 8.498, 23.185], [7.513, 1.776, 21.794], [3.692, 7.783, 16.479], [5.763, 5.912, 22.086], [4.009, 5.824, 17.537], [1.992, 2.295, 16.163], [8.722, 8.537, 19.224], [6.838, 2.291, 13.532], [2.263, 7.352, 23.61], [6.474, 4.743, 14.609], [5.762, 0.663, 22.084], [9.263, 7.351, 23.61], [3.46, 8.578, 18.228], [1.948, 6.989, 15.682], [4.011, 4.498, 21.603], [7.325, 6.934, 19.298], [7.513, 9.749, 21.598], [2.308, 1.528, 17.96], [4.012, 9.748, 21.601], [0.448, 5.324, 17.662], [2.261, 9.793, 23.558], [2.263, 0.663, 22.085], [0.514, 7.026, 21.795], [9.264, 0.663, 22.083], [5.763, 2.102, 23.609], [5.763, 4.544, 23.56], [0.127, 4.234, 15.164], [9.327, 0.482, 20.01], [7.513, 3.248, 23.185], [4.014, 1.776, 21.795], [0.709, 7.902, 18.706], [4.013, 7.025, 21.798], [7.511, 4.499, 21.601], [2.26, 4.543, 23.561], [6.082, 1.843, 17.446], [9.264, 5.912, 22.085], [7.567, 10.119, 19.464], [9.2, 8.735, 16.429], [0.446, 0.4, 17.786], [0.32, 9.707, 19.431], [4.076, 4.78, 19.339], [9.263, 4.541, 23.558], [9.163, 2.12, 14.488], [0.514, 6.092, 19.405], [5.764, 9.794, 23.558], [9.441, 0.085, 16.235], [8.518, 4.208, 14.958], [4.013, 3.248, 23.186], [10.312, 6.859, 16.204], [2.377, 2.756, 12.163], [2.406, 5.816, 19.988], [1.505, 9.008, 14.579], [8.57, 6.169, 15.226], [5.685, 5.868, 19.991], [5.363, 3.597, 18.216], [0.843, 2.244, 14.352], [6.594, 4.121, 12.722], [2.227, 4.53, 16.461], [6.058, 8.649, 19.335], [5.161, 2.843, 14.475], [9.911, 8.278, 13.934], [4.99, 10.039, 15.112], [7.507, 8.148, 14.507], [2.617, 3.374, 18.578], [4.165, 0.809, 18.009], [7.306, 3.35, 16.543]]}, "structure_after_r2SCAN": {"cell_angstrom": [10.5, 10.5, 29.0], "elements": "O O O O O Si O Si O O O O Si O Si O Si O Si O O O O Si O Si Si Si O Si O O O Si O Si Si O Si Si O O Si O O Si O Si O O O O O O O Si Si O O O O Si O O O O O O Si O O Si O O O O Hf O Hf Hf Hf Hf O O O O O O O Hf O O O O O O Hf O Hf Hf O O O O O O Hf O O O O Hf O Hf O O O Hf O Hf O O O O Hf O O O O O Hf Hf Hf O O Hf Hf O O Hf O Hf Hf Hf Y O O Mg O O O Y Mg Y O Mg O Mg Y O O O", "tags": "111010001010100110011111111010010001111111010010001100111010000001000010112111222221212221211121221211112122112121212222221122122212111112112112111111111111111111", "positions_angstrom": [[4.078, 2.061, 10.224], [2.379, 7.819, 10.115], [7.288, 7.786, 12.292], [7.817, 4.798, 8.156], [0.399, 4.199, 12.116], [1.522, 1.25, 6.405], [5.402, 3.393, 7.899], [4.64, 0.647, 6.536], [5.916, 9.856, 13.386], [2.52, 8.545, 5.585], [4.035, 4.796, 9.913], [1.077, 5.396, 6.886], [4.41, 0.584, 9.6], [9.558, 6.74, 8.117], [8.636, 4.002, 6.999], [9.569, 1.06, 9.702], [2.8, 7.853, 11.689], [3.071, 0.876, 6.291], [10.462, 2.067, 8.758], [3.802, 8.991, 12.134], [1.512, 8.236, 12.607], [7.694, 6.95, 9.769], [4.119, 1.026, 12.638], [9.648, 5.201, 11.81], [8.518, 4.716, 12.825], [10.359, 8.22, 12.43], [4.921, 10.145, 12.212], [1.106, 8.886, 6.302], [5.178, 7.367, 10.375], [4.436, 5.568, 5.904], [0.708, 10.421, 5.842], [0.832, 2.996, 9.789], [4.964, 9.688, 5.902], [10.241, 6.297, 6.697], [1.336, 2.779, 5.799], [7.933, 1.393, 13.684], [4.58, 5.918, 10.936], [8.371, 0.86, 12.18], [3.934, 2.42, 11.822], [9.646, 0.531, 11.274], [3.4, 6.352, 11.967], [9.279, 4.922, 10.248], [2.011, 4.146, 6.432], [10.034, 9.46, 11.389], [1.316, 8.785, 7.929], [4.153, 4.334, 8.383], [0.299, 1.523, 11.93], [5.995, 3.208, 6.374], [0.04, 7.7, 5.919], [4.352, 5.691, 7.524], [10.055, 6.756, 11.827], [7.875, 10.639, 14.715], [7.597, 3.036, 6.269], [9.241, 5.176, 6.03], [3.03, 10.228, 9.474], [0.976, 2.904, 11.358], [6.697, 7.1, 11.019], [9.753, 3.099, 7.74], [6.122, 5.535, 11.401], [5.626, 4.54, 5.51], [3.855, 8.33, 7.824], [4.02, 8.399, 6.194], [4.667, 7.1, 5.458], [5.421, 1.825, 5.77], [1.115, 1.322, 7.95], [5.428, 10.394, 10.666], [2.792, 3.655, 7.785], [5.012, 0.698, 8.12], [2.661, 8.774, 8.846], [3.067, 4.83, 5.39], [4.73, 3.616, 12.467], [8.626, 5.834, 9.085], [5.817, 1.211, 19.747], [4.143, 4.428, 15.568], [2.229, 2.645, 23.521], [3.207, 9.728, 15.307], [4.246, 10.27, 19.375], [2.16, 0.658, 19.727], [7.478, 9.042, 23.094], [2.227, 6.456, 21.998], [0.478, 9.043, 23.096], [0.478, 3.792, 23.096], [7.479, 7.569, 21.706], [6.981, 6.615, 17.507], [0.478, 10.294, 21.511], [0.393, 0.38, 14.922], [0.479, 2.321, 21.706], [5.729, 7.897, 23.52], [0.479, 5.044, 21.513], [5.794, 5.271, 16.497], [9.226, 10.336, 23.467], [5.503, 8.316, 15.676], [9.051, 6.481, 19.871], [7.684, 1.004, 17.552], [9.227, 2.645, 23.52], [5.406, 1.659, 15.744], [3.979, 9.042, 23.097], [7.477, 2.32, 21.706], [3.645, 8.137, 16.447], [5.727, 6.456, 21.998], [3.967, 6.21, 17.45], [1.956, 2.616, 16.115], [8.735, 9.044, 19.195], [6.741, 2.4, 13.438], [2.228, 7.896, 23.522], [6.456, 4.924, 14.53], [5.727, 1.207, 21.995], [9.228, 7.895, 23.521], [3.441, 9.013, 18.167], [1.89, 7.361, 15.643], [3.976, 5.042, 21.515], [7.287, 7.407, 19.213], [7.478, 10.293, 21.51], [2.218, 1.928, 17.951], [3.976, 10.292, 21.512], [0.409, 5.668, 17.585], [2.226, 10.337, 23.47], [2.227, 1.207, 21.996], [0.478, 7.57, 21.707], [9.228, 1.207, 21.995], [5.728, 2.646, 23.52], [5.727, 5.088, 23.472], [0.099, 4.437, 15.1], [9.308, 0.987, 19.928], [7.478, 3.792, 23.096], [3.978, 2.32, 21.707], [0.626, 8.257, 18.628], [3.978, 7.569, 21.71], [7.476, 5.043, 21.513], [2.225, 5.087, 23.473], [6.023, 2.232, 17.477], [9.228, 6.456, 21.997], [7.56, 10.614, 19.403], [9.039, 9.012, 16.395], [0.367, 0.724, 17.713], [0.232, 10.082, 19.38], [4.038, 5.238, 19.283], [9.227, 5.085, 23.469], [9.068, 2.312, 14.501], [0.476, 6.436, 19.327], [5.728, 10.338, 23.469], [9.343, 0.361, 16.21], [8.506, 4.453, 14.988], [3.978, 3.792, 23.097], [10.245, 7.229, 16.177], [2.378, 2.801, 12.113], [2.389, 6.298, 19.902], [1.506, 9.264, 14.545], [8.537, 6.402, 15.212], [5.636, 6.38, 19.9], [5.33, 4.034, 18.18], [0.783, 2.453, 14.348], [6.618, 4.214, 12.677], [2.18, 4.856, 16.382], [6.047, 9.146, 19.254], [5.151, 3.148, 14.489], [9.914, 8.434, 13.935], [5.029, 10.35, 15.092], [7.447, 8.345, 14.478], [2.573, 3.79, 18.511], [4.078, 1.25, 17.943], [7.28, 3.721, 16.557]]}, "run_times": ["melt and quench of 2 cells with the learned potential PET-MAD, 64 runs (162 atoms): 3,751 to 5,517 s each on 4 vCPUs (AMD EPYC).", "r²SCAN relaxation, 128 runs (162 atoms): 134 to 1,151 s each on 16 vCPUs (AMD EPYC, Intel Xeon).", "HSE06 single point, 4 runs (162 atoms): 426 to 586 s each on 16 vCPUs (AMD EPYC)."]}